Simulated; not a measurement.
{"formula": "Sc6C2O3N", "space_group": "C2/m", "property": "plasma frequency and Fermi velocity", "method": {"name": "r²SCAN", "program": "The DFT code and BoltzTraP2 26.3.1", "known_error": "In our tests on 28 metals, its plasma frequencies missed the measured ones by 13% in the median and were mostly too high, most of all in the magnets Fe and FeSn, at 1.7 and 2.6 times the measured."}, "notes": ["BoltzTraP2 interpolated the bands from 424 irreducible k-points. The sums over the Fermi surface are at 300 K, without spin–orbit coupling. The plasma frequency is Drude's, unscreened. All electrons are taken to have one mean free path λ, which isn't calculated. Correlations that make electrons heavier are left out."], "values": {"plasma_frequency_eV": 3.88, "rms_fermi_velocity_1e5_m_per_s": 6.83, "resistivity_times_mean_free_path_1e-16_ohm_m2": 22.6, "lowest_plasma_frequency_eV": 3.68, "highest_plasma_frequency_eV": 4.07, "resistivity_times_mean_free_path_along_best_axis_1e-16_ohm_m2": 20.5, "resistivity_times_mean_free_path_along_worst_axis_1e-16_ohm_m2": 25.0}, "structure": {"cell": {"a": 5.553, "b": 9.621, "c": 5.554, "beta": 109.44}, "sites": [["Sc", "4i", 0.2462, 0, 0.2391], ["Sc", "8j", 0.2465, 0.3333, 0.2397], ["C", "4g", 0, 0.1668, 0], ["O", "2c", 0, 0, 0.5], ["O", "4h", 0, 0.3341, 0.5], ["N", "2b", 0, 0.5, 0]], "relaxed_in": "r²SCAN", "starting_structure": "a calculated one from the Alexandria database"}, "ground_state": {"method": "r²SCAN", "program": "dft", "energy_above_hull_meV_per_atom": 0, "magnetic_order": "none"}, "notes_on_the_results": {"notes": ["The plasma frequency is 4.07 eV at 4° from the normal to the bc plane, 3.87 along b and 3.68 at 4° from c, with a root mean square of 3.88. On their own k-mesh, these sums have 0.14 states per eV and atom at the Fermi level.", "The resistivity times λ is 20.5 × 10⁻¹⁶ Ω m² at 5° from the normal to the bc plane, 22.7 along b and 25.0 at 5° from c, with a harmonic mean of 22.6."]}, "run_times": {"this_property": ["r²SCAN single point with band energies, 3 runs (12 atoms, 288 k-points): from 11 s (bands at 159 k-points) to 18 s (bands at 320 k-points) on 16 vCPUs (AMD EPYC), summing to 43 s.", "BoltzTraP2, band interpolation and Boltzmann transport, 2 runs (12 atoms, 3 bands): 7 s (424 irreducible k-points) and 8 s (159 irreducible k-points) on 4 vCPUs (AMD EPYC).", "Together these used 12 vCPU-minutes."]}}